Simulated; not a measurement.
{"formula": "LiAlSi", "space_group": "F-43m", "property": "Seebeck coefficient against doping and temperature", "of": {"carriers": "holes"}, "method": {"name": "Boltzmann equation at a constant relaxation time, on HSE06's bands with spin–orbit coupling, as our own script fitted them to its levels and r²SCAN's", "program": "The DFT code and BoltzTraP2 26.3.1", "known_error": "In our tests on 16 doped crystals with gaps under 1 eV in r²SCAN, it missed 66 measured coefficients by 20 μV/K in the median, and nine in ten by under 70."}, "notes": ["BoltzTraP2 interpolated the bands from 256 k-points that symmetry leaves distinct, and misses further points near the edges by about 1 meV.", "Each mass is that of one parabolic band with as many holes and the same conductivity or Seebeck coefficient. Those are of the holes alone, and count the undoped crystal's own among them.", "While one sign of carrier conducts, the coefficient depends on how the relaxation time changes with energy, and not on its length. The second set of values has scattering in proportion to the density of states, which in doped crystals missed measurements by more, nearly always falling short, and sometimes had the wrong sign.", "The highest power factor is sought among the dopings of 10¹⁷ to 10²¹ per cm³ that give the coefficient the carriers' own sign, and leave the Fermi level within 0.5 eV of the gap.", "Doping only moves the Fermi level in the static crystal's bands, which is crude at 10²¹ per cm³. Phonon drag and polarons are left out, and whether the crystal can be so doped or so heated isn't calculated."], "caution": "Some of these results are doubtful; see the notes after them.", "structure": {"cell": {"a": 5.918}, "sites": [["Li", "4a", 0, 0, 0], ["Al", "4b", 0.5, 0.5, 0.5], ["Si", "4c", 0.25, 0.25, 0.25]], "relaxed_in": "r²SCAN", "starting_structure": "a measured one from the Crystallography Open Database"}, "values": {"net_doping_per_cm3": [1e+18, 1e+19, 1e+20, 1e+21], "seebeck_coefficient_microvolt_per_K": {"300 K": [497, 302, 127, 30], "600 K": [394, 386, 199, 60], "900 K": [84, 311, 245, 87]}, "seebeck_coefficient_with_scattering_by_density_of_states_microvolt_per_K": {"300 K": [426, 239, 92, 16], "600 K": [230, 331, 156, 34], "900 K": [-66, 191, 198, 53]}, "conductivity_over_relaxation_time_1e18_per_ohm_m_s": {"300 K": [0.11, 1.1, 11, 90], "600 K": [0.15, 1.0, 10, 89], "900 K": [0.87, 1.3, 9.9, 88]}, "undoped_seebeck_coefficient_microvolt_per_K": {"300 K": 30, "600 K": 39, "900 K": 39}, "undoped_seebeck_coefficient_with_scattering_by_density_of_states_microvolt_per_K": {"300 K": -265, "600 K": -154, "900 K": -101}, "undoped_conductivity_over_relaxation_time_1e18_per_ohm_m_s": {"300 K": 0.00035, "600 K": 0.1, "900 K": 0.86}, "undoped_carriers_of_each_sign_per_cm3": {"300 K": 1600000000000000.0, "600 K": 5e+17, "900 K": 4.4e+18}, "fermi_level_below_the_valence_band_top_eV": {"300 K": [-0.08, -0.01, 0.08, 0.34], "600 K": [-0.21, -0.09, 0.05, 0.33], "900 K": [-0.25, -0.18, 0.0, 0.32]}, "conductivity_mass_in_electron_masses": {"300 K": [0.26, 0.26, 0.27, 0.31], "600 K": [0.27, 0.27, 0.28, 0.32], "900 K": [0.28, 0.28, 0.29, 0.32]}, "seebeck_mass_in_electron_masses": {"300 K": [1.0, 1.0, 1.0, 1.0], "600 K": [1.0, 1.0, 1.0, 1.0], "900 K": [1.0, 1.0, 1.0, 1.0]}, "highest_power_factor_over_relaxation_time_1e10_W_per_m_K2_s": {"300 K": 17, "600 K": 44, "900 K": 76}, "doping_at_that_power_factor_per_cm3": {"300 K": 9e+19, "600 K": 2e+20, "900 K": 4e+20}, "seebeck_coefficient_at_that_power_factor_microvolt_per_K": {"300 K": 137, "600 K": 146, "900 K": 144}, "gap_of_these_bands_eV": 0.47}, "ground_state": {"method": "r²SCAN", "program": "dft", "energy_above_hull_meV_per_atom": 0, "magnetic_order": "none"}, "notes_on_the_results": {"notes": ["The bands are r²SCAN's, corrected by a fit to HSE06's own levels at 58 k-points. Near the edges the fit misses a point that is left out of it by about 1 meV, on average.", "The bands have a gap of 0.47 eV, against a gap of 0.30 eV in r²SCAN with spin–orbit coupling.", "Within 0.3 eV of their top, the valence bands have maxima at Γ (one valley, shared by 2 bands) and at Γ (one valley, 0.04 eV lower).", "The undoped crystal's own electrons and holes change the coefficient by 10 μV/K or more up to 10¹⁸ per cm³ at 600 K and up to 10¹⁹ at 900 K, and the second set's often at heavier doping and lower temperature too. Those values hang on the gap, and on giving electrons and holes the same relaxation time.", "The undoped values hang on the gap, and the coefficient above all on the assumption that electrons and holes have the same relaxation time. At 300, 600 and 900 K the two sets disagree even in its sign, so the bands alone don't settle it. At 300 K they hold only for a perfect crystal, since a real one's defects can outnumber so few carriers.", "The remaining notes are on the crystal's structure and ground state.", "In r²SCAN, a gap as narrow as this crystal's is often half the real one, or less."]}, "run_times": {"this_property": ["r²SCAN+SOC single point with band energies, 5 runs (3 atoms, 7×7×7 k-mesh): from 6 s (bands at 10 k-points) to 10 s (bands at 75 k-points) on 4 vCPUs, summing to 37 s.", "Gaussian-process model of a hybrid's correction to the bands, 3 runs: 1 to 2 s each on 4 vCPUs (AMD EPYC), summing to 5 s.", "HSE06+SOC single point with band energies, 2 runs (3 atoms, 5×5×5 k-mesh, light settings): 13 s (bands at 28 k-points) and 13 s (bands at 20 k-points) on 16 vCPUs (AMD EPYC).", "BoltzTraP2, band interpolation and Boltzmann transport (3 atoms, 10 bands, 256 irreducible k-points): 23 s on 4 vCPUs (AMD EPYC).", "BoltzTraP2, band interpolation and search for valleys (3 atoms, 10 bands, 256 irreducible k-points): 28 s on 4 vCPUs (AMD EPYC).", "Together these used 13 vCPU-minutes."]}}